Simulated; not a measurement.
{"formula": "Ca3Y5Se8", "space_group": "R-3m", "property": "electric field gradients and quadrupole couplings", "method": {"name": "r²SCAN", "program": "dft", "known_error": "In our tests on 74 crystals, 83 quadrupole couplings of various elements lay typically 10% from the measured ones, and within 25% four times in five, though small ones can be far off."}, "notes": ["The gradients are for atoms at rest. Vzz is the tensor's principal value of largest size. A coupling is the size of eQVzz/h, for the isotope's tabulated quadrupole moment Q (Stone, IAEA, INDC(NDS)-0833, 2021). A site's number counts its element's sites in the structure's order."], "caution": "Some of these results are doubtful; see the notes after them.", "values": {"sites": {"Ca": {"Vzz_1e21_V_per_m2": 0.06, "asymmetry": 0.78, "Vzz_axis": "at 71° to its shortest bond (to Se)", "isotope": "43Ca", "quadrupole_coupling_size_MHz": 0.058, "highest_NQR_line_MHz": 0.012}, "Y1": {"Vzz_1e21_V_per_m2": -0.25, "asymmetry": 0.0}, "Y2": {"Vzz_1e21_V_per_m2": 0.16, "asymmetry": 0.0}, "Y3": {"Vzz_1e21_V_per_m2": null}, "Se1": {"Vzz_1e21_V_per_m2": -0.03}, "Se2": {"Vzz_1e21_V_per_m2": 1.31, "asymmetry": 0.0}}}, "structure": {"cell": {"a": 8.192, "c": 20.218}, "sites": [["Ca", "9d", 0.5, 0, 0.5], ["Y", "3a", 0, 0, 0], ["Y", "3b", 0, 0, 0.5], ["Y", "9e", 0.5, 0, 0], ["Se", "6c", 0, 0, 0.2512], ["Se", "18h", 0.1662, 0.8338, 0.5838]], "relaxed_in": "r²SCAN", "starting_structure": "a calculated one from the Alexandria database"}, "ground_state": {"method": "r²SCAN", "program": "dft", "energy_above_hull_meV_per_atom": 17, "magnetic_order": "none"}, "notes_on_the_results": {"notes": ["In 10²¹ V/m², Vzz comes out as −0.19 (asymmetry 0.97) at Y3. That isn't given as a value, since it changes much with the k-points.", "At Ca, a coarser mesh of k-points changes the gradient by 22%.", "At Y1, Y2, Se1 and Se2, a coarser mesh of k-points may change the gradient by up to a quarter, or by 0.04 × 10²¹ V/m² where it is small.", "At Se1 the asymmetry comes out as 0.00. Only Vzz is given as a value, and it shows only that the gradient is near zero, since in a metal so small a one may be mostly the k-mesh's noise.", "Where the asymmetry is near 1, Vzz's sign and axis say little."]}, "run_times": {"this_property": ["r²SCAN single point with electric field gradients, 2 runs (16 atoms): 11 s (6×6×6 k-mesh) and 19 s (8×8×8 k-mesh) on 16 vCPUs (AMD EPYC)."]}}